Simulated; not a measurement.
{"formula": "Y2TiIr4Ge3", "space_group": "P-4m2", "property": "electric field gradients and quadrupole couplings", "method": {"name": "r²SCAN", "program": "dft", "known_error": "These runs use's own PAW data, which differ from the ground state's."}, "notes": ["The gradients are for atoms at rest. Vzz is the tensor's principal value of largest size. A coupling is the size of eQVzz/h, for the isotope's tabulated quadrupole moment Q (Stone, IAEA, INDC(NDS)-0833, 2021). A site's number counts its element's sites in the structure's order.", "Spin–orbit coupling is left out, which can move the gradients at and beside Ir. In our tests it moved some heavy elements' by next to nothing, and Bi's in Bi₂Se₃ by over half."], "caution": "Some of these results are doubtful; see the notes after them.", "structure": {"cell": {"a": 4.082, "c": 10.714}, "sites": [["Y", "2g", 0, 0.5, 0.262], ["Ti", "1a", 0, 0, 0], ["Ir", "1c", 0.5, 0.5, 0.5], ["Ir", "1d", 0, 0, 0.5], ["Ir", "2g", 0, 0.5, 0.8576], ["Ge", "1b", 0.5, 0.5, 0], ["Ge", "2g", 0, 0.5, 0.6297]], "relaxed_in": "r²SCAN", "starting_structure": "a calculated one from the Alexandria database"}, "values": {"sites": {"Y": {"Vzz_1e21_V_per_m2": 2.85, "asymmetry": 0.11}, "Ti": {"Vzz_1e21_V_per_m2": 0.67, "asymmetry": 0.0, "isotope": "49Ti", "quadrupole_coupling_size_MHz": 4.0, "highest_NQR_line_MHz": 0.857}, "Ir1": {"Vzz_1e21_V_per_m2": 16.1, "asymmetry": 0.0, "Vzz_axis": "along c", "isotope": "191Ir", "quadrupole_coupling_size_MHz": 318, "highest_NQR_line_MHz": 159}, "Ir2": {"Vzz_1e21_V_per_m2": 15.8, "asymmetry": 0.0, "Vzz_axis": "along c", "isotope": "191Ir", "quadrupole_coupling_size_MHz": 312, "highest_NQR_line_MHz": 156}, "Ir3": {"Vzz_1e21_V_per_m2": 37.0, "asymmetry": 0.0, "Vzz_axis": "at right angles to c", "isotope": "191Ir", "quadrupole_coupling_size_MHz": 730, "highest_NQR_line_MHz": 365}, "Ge1": {"Vzz_1e21_V_per_m2": 1.64, "asymmetry": 0.0, "isotope": "73Ge", "quadrupole_coupling_size_MHz": 7.79, "highest_NQR_line_MHz": 1.3}, "Ge2": {"Vzz_1e21_V_per_m2": -5.71, "asymmetry": 0.19, "isotope": "73Ge", "quadrupole_coupling_size_MHz": 27.1, "highest_NQR_line_MHz": 4.5}}}, "ground_state": {"method": "r²SCAN", "program": "dft", "energy_above_hull_meV_per_atom": 35, "magnetic_order": "none"}, "notes_on_the_results": {"notes": ["By Löwdin's projections in the DFT code, Ir1's d orbitals hold 8.11 electrons, and dxy + dx²−y² − (dxz + dyz)/2 − dz² is −0.16, with z along the axis of Vzz; Ir2's d orbitals hold 8.10 electrons, and dxy + dx²−y² − (dxz + dyz)/2 − dz² is −0.10, with z along the axis of Vzz; Ir3's d orbitals hold 8.13 electrons, and dxy + dx²−y² − (dxz + dyz)/2 − dz² is −0.04, with z along the axis of Vzz. These counts move charge from anions to cations, so they compare only between sites with like neighbours, and to about 0.03 electron. A positive imbalance makes Vzz more positive, but uneven p orbitals, which aren't counted, often outweigh it.", "The gradient at Ir1, Ir2 and Ir3 is less sure than the known error says.", "At Y, Ti, Ge1 and Ge2, a coarser mesh of k-points may change the gradient by up to a quarter, or by 0.04 × 10²¹ V/m² where it is small."]}, "run_times": {"this_property": ["r²SCAN single point with electric field gradients (10 atoms, 2,250 k-points): 2.8 min on 4 vCPUs (Intel Xeon).", "r²SCAN single point with electric field gradients on a coarser k-mesh as a check (10 atoms, 968 k-points): 94 s on 4 vCPUs (Intel Xeon).", "r²SCAN single point (10 atoms, 486 k-points): 42 s on 4 vCPUs (AMD EPYC).", "Together these used 20 vCPU-minutes."]}}